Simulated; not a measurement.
{"formula": "Pr5Ru2O12", "space_group": "C2/m", "property": "band gap", "method": {"name": "HSE06, without phonons or spin–orbit coupling", "program": "our DFT code", "known_error": "In our one test on a magnet of a 4d or 5d metal HSE06's gap was about 2 eV wider than the measured one, and in 44 magnetic insulators of 3d metals it missed by 0.7 eV on average."}, "notes": ["Whether the gap is direct is judged in the zone of the magnetic cell, which is twice as large as the crystal's primitive cell and folds its bands.", "Real 4f levels can lie within the gap, and absorb light below it.", "The remaining notes are on the crystal's structure and ground state.", "Pr is calculated as trivalent, with its 4f electrons held in the core, so their moment and levels are left out. Its PAW file is pslibrary's, regenerated with an added f projector that was set by agreement with VASP.", "Pr's filled 4f level can really lie above the anions' bands, and narrow the gap greatly. Pr₂O₃'s measured optical gap is 3.9 eV (quoted by Boust et al., arXiv:2110.00400), while in our test HSE06 gave 5.3 with Pr's 4f shell frozen.", "r²SCAN can choose the wrong magnetic order, or give one to a crystal that really has none."], "caution": "The crystal's structure or ground state is in some doubt; see the notes after the results.", "values": {"band_gap_eV": 1.95, "gap_type": "direct", "least_direct_gap_eV": 1.95}, "structure": {"cell": {"a": 12.854, "b": 5.998, "c": 7.697, "beta": 107.4}, "sites": [["Pr", "2a", 0, 0, 0], ["Pr", "4i", 0.3068, 0, 0.1434], ["Pr", "4i", 0.3087, 0, 0.6664], ["Ru", "4h", 0, 0.2353, 0.5], ["O", "4i", 0.0009, 0, 0.6824], ["O", "4i", 0.5, 0, 0.3328], ["O", "8j", 0.1547, 0.2506, 0.0778], ["O", "8j", 0.1576, 0.2543, 0.5775]], "relaxed_in": "r²SCAN", "starting_structure": "a calculated one from the Materials Project"}, "ground_state": {"method": "r²SCAN", "program": "our DFT code", "energy_above_hull_meV_per_atom": 0, "band_gap_eV": 1.22, "magnetic_order_without_4f_moments": "antiferromagnetic"}, "notes_on_the_results": {"notes": ["The remaining notes are on the crystal's structure and ground state.", "The ground state leaves out spin–orbit coupling, which is strong on Ru, and can change or remove the moments, and with them the order and any gap."]}, "run_times": {"this_property": ["Our DFT code, HSE06 single point with band energies (38 atoms, 18 k-points, bands at 9 k-points, spin-polarised): 23 min on 32 vCPUs (AMD EPYC)."]}}